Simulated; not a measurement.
{"formula": "W2Cr3Fe", "space_group": "R-3m", "property": "orbital make-up of the electronic states", "method": {"name": "r²SCAN, with Löwdin's projections of the states", "program": "our DFT code", "known_error": "In our tests on 61 crystals, our DFT code and VASP agreed within 0.05 eV on a centre and 1 point on a share nine times in ten, but another choice of orbitals often changes a share by 10 to 60% of itself, and typically moves a centre by 0.1 eV, or by 0.3 for an early metal's d and 0.7 for a metal's p."}, "notes": ["Our DFT code projects the states on free atoms' orbitals, made orthogonal by Löwdin's method, and our own script averages over energy, so counts and shares are approximate.", "A shell's centre is the mean energy of the middle 80% of its filled states, over all its element's atoms, and its marks are the means around their 10% and 90% points. Its count includes its share of the bonds, so a formally empty shell has one too.", "Energies are from the Fermi level, and states are counted down to −12 eV, or −17 for W 5d and Cr 3d. A shell may have gaps between its marks, so its centre is a mean and needn't be a level. Weight in a distant band can pull a mark far out, and the centre too.", "Densities of states are of both spins, and are converged to about 5%, except beside narrow peaks and in dips. Those at the Fermi level are averaged over about 0.1 eV, so beside a steep edge they take in its tail.", "The rest of the states lies in shells that aren't named, such as most elements' outer s, or in no orbital, as between the atoms. Most metals' empty p shells aren't projected on, so their neighbours' counts and shares take in part of that weight.", "These states are calculated without spin–orbit coupling, which would split W 5d.", "The remaining notes are on the crystal's structure and ground state.", "r²SCAN puts the magnetic metals Cr, Fe and Co too low in energy beside many of their compounds, so one that has been made can seem unstable, most of all where that element is among its competing phases.", "r²SCAN can give a metal moments that are too large, or that the real one lacks, and can choose the wrong order."], "structure": {"cell": {"a": 4.711, "c": 12.024}, "sites": [["W", "6c", 0, 0, 0.376], ["Cr", "9d", 0.5, 0, 0.5], ["Fe", "3a", 0, 0, 0]], "relaxed_in": "r²SCAN", "starting_structure": "a calculated one from the Alexandria database"}, "values": {"filled_shells": {"W 5d": {"electrons_per_atom": 4.9, "centre_eV": -2.77, "lower_mark_eV": -4.9, "upper_mark_eV": -0.8}, "Cr 3d": {"electrons_per_atom": 5.2, "centre_eV": -2.32, "lower_mark_eV": -4.6, "upper_mark_eV": -0.6}, "Fe 3d": {"electrons_per_atom": 6.7, "centre_eV": -2.92, "lower_mark_eV": -4.8, "upper_mark_eV": -0.8}}, "states_at_the_fermi_level_per_eV_per_atom": 0.92, "mean_states_per_eV_per_atom_in_ranges_from_the_fermi_level": {"−1.5 to 0 eV": 0.91, "−0.3 to 0 eV": 0.85, "0 to 0.3 eV": 0.93, "0 to 1.5 eV": 1.03}, "shares_at_the_fermi_level_percent": {"Cr 3d": 47, "W 5d": 31, "Fe 3d": 16, "the rest": 7}, "states_at_the_fermi_level_per_eV_per_atom_of_its_element": {"W 5d": 0.85, "Cr 3d": 0.85, "Fe 3d": 0.85}}, "ground_state": {"method": "r²SCAN", "program": "our DFT code", "energy_above_hull_meV_per_atom": 228, "magnetic_order": "ferromagnetic"}, "notes_on_the_results": {"notes": ["Within 1.5 eV of the Fermi level the density of states, per eV and atom and averaged over about 0.1 eV, is highest (1.55) at the upper end of that range. Within 1.5 eV of the Fermi level it is lowest (0.80) at −0.25 eV."]}, "run_times": {"this_property": ["Our DFT code, r²SCAN single point with density of states (6 atoms, 9×9×9 k-mesh, 17×17×17 k-mesh for the density of states, spin-polarised): 24 s on 16 vCPUs (AMD EPYC)."]}}